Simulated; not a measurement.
{"series": "recombinative desorption, as the reaction changes (crystal: Si; face: (001)-2×1; cover of the other sites: H; site: neighbouring atoms of two dimers in one row; site's atoms: Si and Ge)", "what_changes": "the reaction", "about": "These values are gathered from the members' own records, and the series may have further members that aren't given here. A pair of members is compared in the methods that have both. The methods disagree on it if two put it in opposite orders, each by more than any stated margin, and it's otherwise too close to tell if one is within that margin. Signs are counted likewise. A percentage is null where the mean size is within the margin. Agreement between methods doesn't show that they're right.", "quantities": [{"quantity": "the largest rise on the whole way from the reactants to the products, any desorption included, in eV", "methods_and_checks": [{"for": ["F* + H* → HF(g), at neighbouring atoms of two dimers in one row (Si–F and Ge–H)"], "about": "Plane-wave PAW DFT on slabs in VASP 6.6.1, with no zero-point terms. A learned potential proposed the structures, r²SCAN+rVV10 converged them, and any other method is a single point on those. This sort of step missed our check against measurements. Against 6 measured barriers to the desorption of H₂ from Si, Ge and diamond, and of HCl and HBr from Ge, with zero-point terms added and the lowest of our mechanisms for each, r²SCAN+rVV10 was off by 0.33 eV on average (15% of their mean size), and too high in 4. On the same structures the error was 0.34 eV (15%) in HSE06-D3(BJ), 0.43 eV (19%) in rev-vdW-DF2, 0.49 eV (21%) in RPBE. Of 8 differences over 0.3 eV between those cases, r²SCAN+rVV10 had the right sign in 8, and was off by 0.63 eV (39%) on average. Most of the references rest on desorption peaks with an assumed prefactor, and are uncertain by about 15%. The largest misses, on diamond, are each for one mechanism. These checks, and any counts of repeated searches, are from calculations in our DFT code, another code. On our DFT code's structures for 81 cases, VASP's barriers and energies differed from that code's by a mean 0.016 eV in r²SCAN+rVV10 (1.4% of their mean size), by 0.009 eV or less in HSE06-D3(BJ) and RPBE (under 1%), and by 0.031 eV in rev-vdW-DF2 (3%). In the 38 quickest of 64 cases that were repeated whole, r²SCAN+rVV10's values differed by a median 0.013 eV (1%). But three of those searches ended with another path or site, and had values up to fourfold, or 1.5 eV, apart. RPBE has no dispersion term, so can put a state that dispersion binds, as it does a large adsorbed molecule, far too high. The methods' agreement is therefore also counted without it. A value “on a cluster” is a hybrid's on the slab, corrected to the named method on a cluster that is cut from it, and so isn't independent of that hybrid's."}, {"for": ["I* + H* → HI(g), at neighbouring atoms of two dimers in one row (Si–I and Ge–H)"], "about": "Plane-wave PAW DFT on slabs in VASP 6.6.1, with no zero-point terms. A learned potential proposed the structures, r²SCAN+rVV10 converged them, and any other method is a single point on those. This sort of step missed our check against measurements. Against 6 measured barriers to the desorption of H₂ from Si, Ge and diamond, and of HCl and HBr from Ge, with zero-point terms added and the lowest of our mechanisms for each, r²SCAN+rVV10 was off by 0.33 eV on average (15% of their mean size), and too high in 4. On the same structures the error was 0.34 eV (15%) in HSE06-D3(BJ), 0.43 eV (19%) in rev-vdW-DF2, 0.49 eV (21%) in RPBE. Of 8 differences over 0.3 eV between those cases, r²SCAN+rVV10 had the right sign in 8, and was off by 0.63 eV (39%) on average. Most of the references rest on desorption peaks with an assumed prefactor, and are uncertain by about 15%. The largest misses, on diamond, are each for one mechanism. These checks, and any counts of repeated searches, are from calculations in our DFT code, another code. On our DFT code's structures for 81 cases, VASP's barriers and energies differed from that code's by a mean 0.016 eV in r²SCAN+rVV10 (1.4% of their mean size), by 0.009 eV or less in HSE06-D3(BJ) and RPBE (under 1%), and by 0.031 eV in rev-vdW-DF2 (3%). In the 38 quickest of 64 cases that were repeated whole, r²SCAN+rVV10's values differed by a median 0.013 eV (1%). But three of those searches ended with another path or site, and had values up to fourfold, or 1.5 eV, apart. RPBE has no dispersion term, so can put a state that dispersion binds, as it does a large adsorbed molecule, far too high. The methods' agreement is therefore also counted without it."}], "members": [{"member": "F* + H* → HF(g), at neighbouring atoms of two dimers in one row (Si–F and Ge–H)", "note": "Its own record lists a doubt.", "r²SCAN+rVV10": 3.03, "HSE06-D3(BJ)": 2.9, "rev-vdW-DF2": 2.88, "RPBE": 2.61}, {"member": "I* + H* → HI(g), at neighbouring atoms of two dimers in one row (Si–I and Ge–H)", "note": "No saddle was found.", "r²SCAN+rVV10": 2.97, "HSE06-D3(BJ)": 3.1, "rev-vdW-DF2": 2.9, "RPBE": 2.43}], "agreement": {"margin": 0.03, "all methods but RPBE": {"on_each_member's_sign": {"agree": 2, "disagree": 0}, "on_each_pair's_order": {"agree": 0, "disagree": 1}}, "all methods": {"on_each_member's_sign": {"agree": 2, "disagree": 0}, "on_each_pair's_order": {"agree": 0, "disagree": 1}}, "HSE06-D3(BJ) against r²SCAN+rVV10": {"on_each_member's_sign": {"agree": 2, "disagree": 0}, "on_each_pair's_order": {"agree": 0, "disagree": 1}, "mean_difference": 0.0, "mean_absolute_difference_as_percent_of_the_mean_size": 4.3, "mean_absolute_difference_in_changes_between_members_as_percent_of_their_mean_size": 433.3}, "rev-vdW-DF2 against r²SCAN+rVV10": {"on_each_member's_sign": {"agree": 2, "disagree": 0}, "on_each_pair's_order": {"agree": 0, "disagree": 0, "too_close_to_tell": 1}, "mean_difference": -0.11, "mean_absolute_difference_as_percent_of_the_mean_size": 3.7, "mean_absolute_difference_in_changes_between_members_as_percent_of_their_mean_size": 133.3}, "RPBE against r²SCAN+rVV10": {"on_each_member's_sign": {"agree": 2, "disagree": 0}, "on_each_pair's_order": {"agree": 1, "disagree": 0}, "mean_difference": -0.48, "mean_absolute_difference_as_percent_of_the_mean_size": 16.0, "mean_absolute_difference_in_changes_between_members_as_percent_of_their_mean_size": 200.0}}}, {"quantity": "the reaction energy, in eV", "methods_and_checks": [{"for": ["F* + H* → HF(g), at neighbouring atoms of two dimers in one row (Si–F and Ge–H)"], "about": "Plane-wave PAW DFT on slabs in VASP 6.6.1, with no zero-point terms. A learned potential proposed the structures, r²SCAN+rVV10 converged them, and any other method is a single point on those. This sort of step missed our check against measurements. Against 6 measured barriers to the desorption of H₂ from Si, Ge and diamond, and of HCl and HBr from Ge, with zero-point terms added and the lowest of our mechanisms for each, r²SCAN+rVV10 was off by 0.33 eV on average (15% of their mean size), and too high in 4. On the same structures the error was 0.34 eV (15%) in HSE06-D3(BJ), 0.43 eV (19%) in rev-vdW-DF2, 0.49 eV (21%) in RPBE. Of 8 differences over 0.3 eV between those cases, r²SCAN+rVV10 had the right sign in 8, and was off by 0.63 eV (39%) on average. Most of the references rest on desorption peaks with an assumed prefactor, and are uncertain by about 15%. The largest misses, on diamond, are each for one mechanism. These checks, and any counts of repeated searches, are from calculations in our DFT code, another code. On our DFT code's structures for 81 cases, VASP's barriers and energies differed from that code's by a mean 0.016 eV in r²SCAN+rVV10 (1.4% of their mean size), by 0.009 eV or less in HSE06-D3(BJ) and RPBE (under 1%), and by 0.031 eV in rev-vdW-DF2 (3%). In the 38 quickest of 64 cases that were repeated whole, r²SCAN+rVV10's values differed by a median 0.013 eV (1%). But three of those searches ended with another path or site, and had values up to fourfold, or 1.5 eV, apart. RPBE has no dispersion term, so can put a state that dispersion binds, as it does a large adsorbed molecule, far too high. The methods' agreement is therefore also counted without it. A value “on a cluster” is a hybrid's on the slab, corrected to the named method on a cluster that is cut from it, and so isn't independent of that hybrid's."}, {"for": ["I* + H* → HI(g), at neighbouring atoms of two dimers in one row (Si–I and Ge–H)"], "about": "Plane-wave PAW DFT on slabs in VASP 6.6.1, with no zero-point terms. A learned potential proposed the structures, r²SCAN+rVV10 converged them, and any other method is a single point on those. This sort of step missed our check against measurements. Against 6 measured barriers to the desorption of H₂ from Si, Ge and diamond, and of HCl and HBr from Ge, with zero-point terms added and the lowest of our mechanisms for each, r²SCAN+rVV10 was off by 0.33 eV on average (15% of their mean size), and too high in 4. On the same structures the error was 0.34 eV (15%) in HSE06-D3(BJ), 0.43 eV (19%) in rev-vdW-DF2, 0.49 eV (21%) in RPBE. Of 8 differences over 0.3 eV between those cases, r²SCAN+rVV10 had the right sign in 8, and was off by 0.63 eV (39%) on average. Most of the references rest on desorption peaks with an assumed prefactor, and are uncertain by about 15%. The largest misses, on diamond, are each for one mechanism. These checks, and any counts of repeated searches, are from calculations in our DFT code, another code. On our DFT code's structures for 81 cases, VASP's barriers and energies differed from that code's by a mean 0.016 eV in r²SCAN+rVV10 (1.4% of their mean size), by 0.009 eV or less in HSE06-D3(BJ) and RPBE (under 1%), and by 0.031 eV in rev-vdW-DF2 (3%). In the 38 quickest of 64 cases that were repeated whole, r²SCAN+rVV10's values differed by a median 0.013 eV (1%). But three of those searches ended with another path or site, and had values up to fourfold, or 1.5 eV, apart. RPBE has no dispersion term, so can put a state that dispersion binds, as it does a large adsorbed molecule, far too high. The methods' agreement is therefore also counted without it."}], "members": [{"member": "F* + H* → HF(g), at neighbouring atoms of two dimers in one row (Si–F and Ge–H)", "note": "Its own record lists a doubt.", "r²SCAN+rVV10": 3.03, "HSE06-D3(BJ)": 2.9, "rev-vdW-DF2": 2.88, "RPBE": 2.61}, {"member": "I* + H* → HI(g), at neighbouring atoms of two dimers in one row (Si–I and Ge–H)", "r²SCAN+rVV10": 2.97, "HSE06-D3(BJ)": 3.1, "rev-vdW-DF2": 2.9, "RPBE": 2.43}], "agreement": {"margin": 0.03, "all methods but RPBE": {"on_each_member's_sign": {"agree": 2, "disagree": 0}, "on_each_pair's_order": {"agree": 0, "disagree": 1}}, "all methods": {"on_each_member's_sign": {"agree": 2, "disagree": 0}, "on_each_pair's_order": {"agree": 0, "disagree": 1}}, "HSE06-D3(BJ) against r²SCAN+rVV10": {"on_each_member's_sign": {"agree": 2, "disagree": 0}, "on_each_pair's_order": {"agree": 0, "disagree": 1}, "mean_difference": 0.0, "mean_absolute_difference_as_percent_of_the_mean_size": 4.3, "mean_absolute_difference_in_changes_between_members_as_percent_of_their_mean_size": 433.3}, "rev-vdW-DF2 against r²SCAN+rVV10": {"on_each_member's_sign": {"agree": 2, "disagree": 0}, "on_each_pair's_order": {"agree": 0, "disagree": 0, "too_close_to_tell": 1}, "mean_difference": -0.11, "mean_absolute_difference_as_percent_of_the_mean_size": 3.7, "mean_absolute_difference_in_changes_between_members_as_percent_of_their_mean_size": 133.3}, "RPBE against r²SCAN+rVV10": {"on_each_member's_sign": {"agree": 2, "disagree": 0}, "on_each_pair's_order": {"agree": 1, "disagree": 0}, "mean_difference": -0.48, "mean_absolute_difference_as_percent_of_the_mean_size": 16.0, "mean_absolute_difference_in_changes_between_members_as_percent_of_their_mean_size": 200.0}}}]}